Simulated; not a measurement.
{"formula": "CsAlP2Se2S5", "space_group": "C2", "property": "relaxed structure and formation energy", "method": {"name": "r²SCAN+rVV10", "program": "dft"}, "notes": ["The hull is built from a list of measured and predicted phases of these elements, in the same method. Most of those were relaxed by a learned potential and then loosely by DFT, which in a few left the potential's cell as it was.", "A label such as S1 counts that element's sites, in the structure's order.", "Our list of phases has no other structure of this formula, so none was compared.", "The gap in r²SCAN+rVV10 is typically 20 to 30% too narrow, by our tests."], "values": {"formation_energy_eV_per_atom": -0.717, "energy_above_hull_meV_per_atom": 6, "cohesive_energy_eV_per_atom": 3.66, "band_gap_eV": 2.39, "gap_is_direct": false, "least_direct_gap_eV": 2.41, "density_g_per_cm3": 3.14, "volume_Å3_per_atom": 25.99, "magnetic_order": "none", "dimensions_of_bonding": 3, "is_polar": true, "nearest_neighbours_Å": {"P–S": 2.02, "P–Se": 2.18, "Al–S": 2.43, "Cs–S": 3.54}, "neighbours": {"Cs": "8 S (6 at 3.54 to 3.68 and 2 at 4.30 Å) and 4 Se (2 at 3.71 and 2 at 4.05 Å) [2 more S at 4.87 Å]", "Al": "4 S (2 at 2.43 and 2 at 2.45 Å) and 2 Se at 2.54 Å [AlS₄Se₂ octahedron, angles 84 to 103°]", "P": "3 S (2 at 2.02 and 1 at 2.15 Å) and 1 Se at 2.18 Å", "Se": "1 P at 2.18 Å, 1 Al at 2.54 Å (P–Se–Al 83°) and 2 Cs at 3.71 and 4.05 Å", "S1": "2 P at 2.15 Å (109° apart) and 2 Cs at 3.62 Å", "S2": "1 P at 2.02 Å, 1 Al at 2.43 Å (P–S–Al 116°) and 1 Cs at 3.54 Å", "S3": "1 P at 2.02 Å, 1 Al at 2.45 Å (P–S–Al 88°) and 2 Cs at 3.68 and 4.30 Å"}, "shortest_distances_of_other_pairs_Å": {"Cs–P": 4.33}, "lowest_mixture_of_other_formulas": [{"formula": "CsAlP2S7", "space_group": "C2", "share_of_atoms": 0.636, "formation_energy_eV_per_atom": -0.786, "structure_is_from": "OQMD"}, {"formula": "CsPSe6", "space_group": "P2/c", "share_of_atoms": 0.145, "formation_energy_eV_per_atom": -0.436, "structure_is_from": "the Materials Project"}, {"formula": "Al2S3", "space_group": "I4_1/amd", "share_of_atoms": 0.083, "formation_energy_eV_per_atom": -1.26, "structure_is_from": "the Materials Project"}, {"formula": "Cs3P4Se9", "space_group": "P2_1/c", "share_of_atoms": 0.079, "formation_energy_eV_per_atom": -0.643, "structure_is_by_analogy": true}, {"formula": "PSe", "space_group": "P2_1/c", "share_of_atoms": 0.056, "formation_energy_eV_per_atom": -0.082, "structure_is_from": "the Materials Project"}], "energy_above_that_mixture_meV_per_atom": 6}, "structure": {"cell": {"a": 8.75, "b": 9.729, "c": 6.773, "beta": 97.39}, "sites": [["Cs", "2a", 0, 0, 0], ["Al", "2b", 0, 0.6048, 0.5], ["P", "4c", 0.1987, 0.2593, 0.5745], ["Se", "4c", 0.1578, 0.6299, 0.2125], ["S", "2b", 0, 0.1306, 0.5], ["S", "4c", 0.1414, 0.4329, 0.7106], ["S", "4c", 0.1824, 0.7742, 0.6618]], "relaxed_in": "r²SCAN+rVV10", "before_relaxation": {"source": "a calculated one from the Open Quantum Materials Database", "space_group": "C2", "cell": {"a": 8.8, "b": 9.856, "c": 7.078, "beta": 97.76}, "sites": [["Cs", "2a", 0, 0, 0], ["Al", "2b", 0, 0.5903, 0.5], ["P", "4c", 0.2005, 0.2461, 0.5717], ["Se", "4c", 0.1567, 0.6154, 0.2217], ["S", "2b", 0, 0.1197, 0.5], ["S", "4c", 0.1464, 0.42, 0.7011], ["S", "4c", 0.1808, 0.7581, 0.6555]]}}, "notes_on_the_results": {"notes": ["DFT reaches this structure both by itself and after a learned potential has taken the relaxation's first steps. No distortion of lower symmetry was looked for, except any that an order of spins or orbitals brings, so the crystal may be unstable against one.", "Through its 2 Se and 4 S, Al shares edges with 2 P, and corners with 2 P. Through its 1 Se and 3 S, P shares an edge with 1 Al, and corners with 1 Al and 1 P (P–S–P 109°). That count leaves out Cs.", "The formation energy is relative to bcc Cs, fcc Al, black P (measured enthalpies usually start from red P or else from white P, which lies higher), trigonal Se and orthorhombic S₈.", "No moments survive from a start with parallel spins.", "The band gap is indirect, from a point near k = (0.17, 0, −0.18) to Γ. At their nearest, the two edges' k-points lie 0.20 Å⁻¹ apart. The least direct gap lies at Γ. Here k is in the reciprocal axes of the conventional cell."], "on_the_method": {"known_error": "On compounds with a large volume per atom in our tests, it missed measured formation enthalpies by 0.06 eV per atom and volumes by 1.7% on average. Its competing phases and elements may have used any of our builds. Put on one zero, their energies agreed within 0.13 meV per atom in nine of ten, but about one magnetic run in fifty ended in another state."}}, "run_times": {"relaxation_and_ground_state": ["The learned potential PET-MAD, first guess at the structure, which DFT may not use (11 atoms): 9 s on 4 vCPUs (Intel Xeon).", "r²SCAN+rVV10 single point, 2 runs (11 atoms, 36 k-points, spin-polarised): 34 to 39 s each on 4 vCPUs (Intel Xeon).", "r²SCAN+rVV10 single point (11 atoms, 150 k-points): 16 s on 16 vCPUs (Intel Xeon).", "r²SCAN+rVV10 relaxation (11 atoms, 36 k-points, 8 steps): 8 s on 16 vCPUs (Intel Xeon).", "r²SCAN+rVV10 relaxation (11 atoms, 24 k-points, 7 steps): 25 s on 4 vCPUs (Intel Xeon).", "r²SCAN+rVV10 single point with band energies (11 atoms, 36 k-points, bands at 85 k-points): 12 s on 16 vCPUs (Intel Xeon).", "r²SCAN+rVV10 single point with band energies (11 atoms, 36 k-points, bands at 30 k-points): 31 s on 4 vCPUs (Intel Xeon).", "Together these used 19 vCPU-minutes."]}}